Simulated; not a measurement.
{"formula": "C32H28N4NiO8", "space_group": "P-1", "property": "magnetic ground state among collinear orders", "method": {"name": "r²SCAN+rVV10", "program": "dft", "known_error": "On insulators without a U in our tests, it told rightly whether a magnet has a net moment or is an antiferromagnet in 124 of 135, missed measured ordered moments by 0.4 μB on average, and gave an order to 9 of 22 that really have none. Its competing phases and elements may have used one too. Put on one zero, their energies agreed within 0.13 meV per atom in nine of ten, but about one magnetic run in fifty ended in another state."}, "notes": ["The moments are spins alone, and a site's is that within a sphere whose radius is about 0.4 of its atom's shortest bond.", "A label such as N2 counts that element's sites, in the structure's order.", "Without a U, the gap in r²SCAN+rVV10 of a compound with moments on an open d shell can be several times too narrow."], "caution": "Some of these results are doubtful; see the notes after them.", "structure": {"cell": {"a": 7.457, "b": 10.567, "c": 10.661, "alpha": 61.64, "beta": 88.8, "gamma": 74.69}, "sites": [["N", "2i", 0.0626, 0.697, 0.6409], ["N", "2i", 0.1126, 0.1697, 0.8667], ["H", "2i", 0.0817, 0.3781, 0.4606], ["H", "2i", 0.0641, 0.7163, 0.7264], ["H", "2i", 0.139, 0.664, 0.2084], ["H", "2i", 0.0755, 0.9441, 0.6506], ["H", "2i", 0.1561, 0.3977, 0.2953], ["H", "2i", 0.1711, 0.8852, 0.2617], ["H", "2i", 0.1807, 0.4695, 0.0111], ["H", "2i", 0.1244, 0.0632, 0.1654], ["H", "2i", 0.2525, 0.1105, 0.6471], ["H", "2i", 0.3545, 0.4822, 0.6834], ["H", "2i", 0.3742, 0.0175, 0.9306], ["H", "2i", 0.4587, 0.2504, 0.0729], ["H", "2i", 0.4713, 0.7922, 0.4185], ["H", "2i", 0.4574, 0.7882, 0.1839], ["Ni", "1a", 0, 0, 0], ["C", "2i", 0.0332, 0.4086, 0.351], ["C", "2i", 0.0118, 0.3138, 0.7936], ["C", "2i", 0.0913, 0.431, 0.7252], ["C", "2i", 0.1588, 0.7574, 0.5307], ["C", "2i", 0.1773, 0.7543, 0.9336], ["C", "2i", 0.2036, 0.9464, 0.6012], ["C", "2i", 0.2649, 0.8562, 0.5355], ["C", "2i", 0.2856, 0.3947, 0.7325], ["C", "2i", 0.2995, 0.1359, 0.8717], ["C", "2i", 0.3023, 0.0396, 0.5989], ["C", "2i", 0.3207, 0.4825, 0.0063], ["C", "2i", 0.3442, 0.6233, 0.9654], ["C", "2i", 0.3911, 0.245, 0.806], ["C", "2i", 0.4258, 0.8608, 0.4696], ["C", "2i", 0.4684, 0.0459, 0.5329], ["C", "2i", 0.4757, 0.3599, 0.0409], ["O", "2i", 0.0247, 0.7616, 0.8775], ["O", "2i", 0.1804, 0.9664, 0.1668], ["O", "2i", 0.1626, 0.731, 0.4285], ["O", "2i", 0.2023, 0.8481, 0.9681]], "relaxed_in": "r²SCAN+rVV10", "starting_structure": "a measured one from the Crystallography Open Database"}, "values": {"magnetic_order": "ferromagnetic", "kind_of_order_is_decided_in_this_method": false, "net_moment_μB_per_formula_unit": 2.0, "magnetisation_T": 0.033, "site_moments_μB": {"N2": 0.04, "Ni": 1.65, "O4": 0.04}}, "ground_state": {"method": "r²SCAN+rVV10", "program": "dft", "energy_above_hull_meV_per_atom": 162}, "notes_on_the_results": {"notes": ["Its volume ends 6% smaller than in the measured structure from which it began. The calculation leaves out thermal and zero-point expansion.", "The magnetic order is undecided, since the lowest states are too close to rank with confidence. One of them has opposed spins and no net moment, and the values are for another. The spins lie 7.5 Å or more apart and hardly couple, so they would be paramagnetic at all but the lowest temperatures.", "This is the lowest state found from nine collinear starts. With the full k-points, and relaxed only where that promised a gain, the best other state, in which the share of Ni–Ni pairs that are opposed is none at 7.46 Å, all at 10.57 Å and all at 10.66 Å, lies within 0.1 meV per Ni of it.", "Removing the spin costs 1.9 eV with no atom moved, so that wasn't relaxed."]}}